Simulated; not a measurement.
{"formula": "Cs2Cu(SeO4)2", "space_group": "P-1", "property": "relaxed structure and formation energy", "method": {"name": "r²SCAN", "program": "dft", "known_error": "On oxides and halides in our tests, it missed measured formation enthalpies by 0.07 eV per atom and volumes by 1% on average. Its competing phases and elements may have used any of our builds. Put on one zero, their energies agreed within 0.13 meV per atom in nine of ten, but about one magnetic run in fifty ended in another state."}, "notes": ["The hull is built from a list of measured and predicted phases of these elements, in the same method. Most of those were relaxed by a learned potential and then loosely by DFT, which in a few left the potential's cell as it was.", "In our tests the cohesive energies of 22 transition metals missed by 0.4 eV per atom on average, and a compound carries its elements' errors in proportion.", "A label such as O1 counts that element's sites, in the structure's order.", "The formation energy is relative to bcc Cs, fcc Cu, trigonal Se and O₂ molecules.", "Our list of phases has no other structure of this formula, so none was compared.", "Its gap is called direct or indirect in the zone of the magnetic cell, which is twice as large as the crystal's primitive cell and folds its bands.", "r²SCAN can choose the wrong magnetic order, or give one to a crystal that really has none."], "caution": "Some of these results are doubtful; see the notes after them.", "structure": {"cell": {"a": 5.004, "b": 7.951, "c": 7.781, "alpha": 73.36, "beta": 78.3, "gamma": 69.03}, "sites": [["Cs", "2i", 0.3532, 0.3278, 0.2933], ["Cu", "1a", 0, 0, 0], ["Se", "2i", 0.413, 0.2237, 0.8089], ["O", "2i", 0.206, 0.1643, 0.9996], ["O", "2i", 0.267, 0.4397, 0.7091], ["O", "2i", 0.2847, 0.7829, 0.1223], ["O", "2i", 0.467, 0.085, 0.6782]], "relaxed_in": "r²SCAN", "before_relaxation": {"source": "a guess, made by putting other elements into another crystal's structure, and relaxing or resizing it with learned potentials", "space_group": "P-1", "cell": {"a": 5.123, "b": 7.63, "c": 8.009, "alpha": 73.46, "beta": 87.45, "gamma": 74.5}, "sites": [["Cs", "2i", 0.3006, 0.3335, 0.3014], ["Cu", "1a", 0, 0, 0], ["Se", "2i", 0.4118, 0.2234, 0.8057], ["O", "2i", 0.2232, 0.1713, 0.9813], ["O", "2i", 0.2838, 0.4432, 0.6919], ["O", "2i", 0.2854, 0.7815, 0.1154], ["O", "2i", 0.4319, 0.0769, 0.6897]]}}, "values": {"formation_energy_eV_per_atom": -1.174, "energy_above_hull_meV_per_atom": 0, "cohesive_energy_eV_per_atom": 3.72, "band_gap_eV": 1.86, "gap_is_direct": false, "least_direct_gap_eV": 1.9, "density_g_per_cm3": 3.71, "volume_Å3_per_atom": 21.17, "magnetic_order": "antiferromagnetic", "kind_of_order_is_decided_in_this_method": true, "net_moment_μB_per_formula_unit": 0.0, "dimensions_of_bonding": 3, "is_polar": false, "nearest_neighbours_Å": {"Se–O": 1.62, "Cu–O": 1.93, "Cs–O": 2.99}, "neighbours": {"Cs": "8 O at 2.99 to 3.55 Å", "Cu": "4 O (2 at 1.93 and 2 at 1.94 Å) [CuO₄ square, angles 87 to 93°]", "Se": "4 O (1 at 1.62, 1 at 1.63 and 2 at 1.68 Å) [SeO₄ tetrahedron, angles 105 to 114°]", "O1": "1 Se at 1.68 Å, 1 Cu at 1.93 Å (Se–O–Cu 117°) and 1 Cs at 3.24 Å", "O2": "1 Se at 1.63 Å and 3 Cs (1 at 2.99, 1 at 3.08 and 1 at 3.50 Å)", "O3": "1 Se at 1.68 Å, 1 Cu at 1.94 Å (Se–O–Cu 127°) and 2 Cs at 3.39 and 3.55 Å", "O4": "1 Se at 1.62 Å and 2 Cs at 3.03 and 3.10 Å"}, "shortest_distances_of_other_pairs_Å": {"Cs–Se": 3.91}, "lowest_mixture_of_other_formulas": [{"formula": "Cs2SeO4", "space_group": "Pnma", "share_of_atoms": 0.538, "formation_energy_eV_per_atom": -1.561, "structure_is_from": "the Materials Project"}, {"formula": "CuSeO4", "space_group": "Pnma", "share_of_atoms": 0.462, "formation_energy_eV_per_atom": -0.693, "structure_is_from": "the Materials Project"}], "energy_above_that_mixture_meV_per_atom": -13}, "notes_on_the_results": {"notes": ["DFT reaches this structure both by itself and after a learned potential has taken the relaxation's first steps. No distortion of lower symmetry was looked for, except any that an order of spins or orbitals brings, so the crystal may be unstable against one.", "Through its 4 O, Cu shares corners with 4 Se. Through its 4 O, Se shares corners with 2 Cu. That count leaves out Cs.", "Without a U, the gap in r²SCAN of a compound with moments on an open d shell can be several times too narrow."]}, "run_times": {"relaxation_and_ground_state": ["The learned potential PET-MAD, first guess at the structure, which DFT may not use (13 atoms): 15 s on 4 vCPUs (AMD EPYC).", "r²SCAN single point, 6 runs (13 atoms): from 13 s (24 k-points, light settings) to 26 s (40 k-points, spin-polarised) on 4 vCPUs (Intel Xeon), summing to 1.9 min.", "r²SCAN single point, 17 runs (spin-polarised): from 3 s (26 atoms, 12 k-points, light settings) to 44 s (26 atoms, 84 k-points) on 16 vCPUs, summing to 3.7 min.", "r²SCAN relaxation, 5 runs (spin-polarised): from 7 s (26 atoms, 3×3×3 k-mesh, 2 steps) to 33 s (26 atoms, 3×3×3 k-mesh, 10 steps) on 16 vCPUs, summing to 80 s.", "r²SCAN single point with band energies, 2 runs (26 atoms, 84 k-points, spin-polarised): 32 s (bands at 82 k-points) and 42 s (bands at 30 k-points) on 16 vCPUs.", "Together these used 1.8 vCPU-hours."]}}